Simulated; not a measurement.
{"formula": "Sc2TiNiIr2Al3", "space_group": "Amm2", "property": "plasma frequency and Fermi velocity", "method": {"name": "r²SCAN", "program": "The DFT code and BoltzTraP2 26.3.1", "known_error": "In our tests on 28 metals, its plasma frequencies missed the measured ones by 13% in the median and were mostly too high, most of all in the magnets Fe and FeSn, at 1.7 and 2.6 times the measured."}, "notes": ["BoltzTraP2 interpolated the bands from 1695 irreducible k-points. The sums over the Fermi surface are at 300 K, without spin–orbit coupling. The plasma frequency is Drude's, unscreened. All electrons are taken to have one mean free path λ, which isn't calculated. Correlations that make electrons heavier are left out."], "structure": {"cell": {"a": 3.185, "b": 12.319, "c": 7.255}, "sites": [["Sc", "4d", 0, 0.2009, 0], ["Ti", "2a", 0, 0, 0.4089], ["Ni", "2a", 0, 0, 0.8008], ["Ir", "4e", 0.5, 0.1569, 0.3065], ["Al", "2b", 0.5, 0, 0.0584], ["Al", "4e", 0.5, 0.1261, 0.6715]], "relaxed_in": "r²SCAN", "starting_structure": "a calculated one from the Open Quantum Materials Database"}, "values": {"plasma_frequency_eV": 2.86, "rms_fermi_velocity_1e5_m_per_s": 3.13, "resistivity_times_mean_free_path_1e-16_ohm_m2": 21.0, "lowest_plasma_frequency_eV": 2.53, "highest_plasma_frequency_eV": 3.41, "resistivity_times_mean_free_path_along_best_axis_1e-16_ohm_m2": 17.1, "resistivity_times_mean_free_path_along_worst_axis_1e-16_ohm_m2": 24.1}, "ground_state": {"method": "r²SCAN", "program": "dft", "energy_above_hull_meV_per_atom": 89, "magnetic_order": "none"}, "notes_on_the_results": {"notes": ["The plasma frequency is 3.41 eV along a, 2.55 along c and 2.53 along b, with a root mean square of 2.86. On their own k-mesh, these sums have 0.50 states per eV and atom at the Fermi level.", "The resistivity times λ is 17.1 × 10⁻¹⁶ Ω m² along a, 23.4 along b and 24.1 along c, with a harmonic mean of 21.0."]}, "run_times": {"this_property": ["r²SCAN single point with band energies (9 atoms, 288 k-points, bands at 96 k-points): 27 s on 4 vCPUs (AMD EPYC).", "r²SCAN single point with band energies, 7 runs (9 atoms, 288 k-points): from 12 s (bands at 320 k-points) to 26 s (bands at 847 k-points) on 16 vCPUs (AMD EPYC), summing to 2.0 min.", "BoltzTraP2, band interpolation and Boltzmann transport, 4 runs (9 atoms, 5 bands): from 4 s (96 irreducible k-points) to 17 s (1,695 irreducible k-points) on 4 vCPUs (AMD EPYC), summing to 32 s.", "Together these used 36 vCPU-minutes."]}}